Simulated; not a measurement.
{"formula": "Li2Mn3PuS6", "space_group": "C2/m", "property": "orbital make-up of the electronic states", "method": {"name": "r²SCAN, with Löwdin's projections of the states", "program": "our DFT code", "known_error": "In our tests on 61 crystals, our DFT code and VASP agreed within 0.05 eV on a centre and 1 point on a share nine times in ten, but another choice of orbitals often changes a share by 10 to 60% of itself, and typically moves a centre by 0.1 eV, or by 0.3 for an early metal's d and 0.7 for a metal's p."}, "notes": ["Our DFT code projects the states on free atoms' orbitals, made orthogonal by Löwdin's method, and our own script averages over energy, so counts and shares are approximate.", "A shell's centre is the mean energy of the middle 80% of its filled states, over all its element's atoms, and its marks are the means around their 10% and 90% points. Its count includes its share of the bonds, so a formally empty shell has one too.", "Energies are from the valence-band top, and states are counted down to −12 eV, or −17 for Pu 6d and S 3p. A shell may have gaps between its marks, so its centre is a mean and needn't be a level. Weight in a distant band can pull a mark far out, and the centre too.", "In reality the 5f states of Pu are much changed by spin–orbit coupling and by correlation, which are left out, so their figures are only a rough guide.", "The shares of the highest filled and the lowest empty state are means over any states that are degenerate with them. Those within 0.3 eV can differ, since a flatter band nearby can outweigh that state.", "The rest of the states lies in shells that aren't named, such as most elements' outer s, or in no orbital, as between the atoms. Most metals' empty p shells aren't projected on, so their neighbours' counts and shares take in part of that weight.", "The d shell of Pu is wide enough to take in part of the neighbours' states, so its weight in the filled states can be too high.", "The remaining notes are on the crystal's structure and ground state.", "A partly filled 5f shell has several states in r²SCAN, and a calculation can end in one that is up to 0.1 eV per atom above the lowest, with another gap and another ranking of the magnetic orders.", "r²SCAN puts the filled 5f levels of plutonium too high and the empty ones too low, so the real gap may be much wider than r²SCAN's.", "r²SCAN can choose the wrong magnetic order, or give one to a crystal that really has none."], "caution": "The crystal's structure or ground state is in some doubt; see the notes after the results.", "values": {"filled_shells": {"Mn 3d": {"electrons_per_atom": 5.3, "centre_eV": -2.92, "lower_mark_eV": -4.3, "upper_mark_eV": -1.0}, "Pu 6d": {"electrons_per_atom": 2.5, "centre_eV": null, "lower_mark_eV": null, "upper_mark_eV": -2.0}, "Pu 5f": {"electrons_per_atom": 5.2, "centre_eV": -1.37, "lower_mark_eV": -2.8, "upper_mark_eV": -0.4}, "S 3p": {"electrons_per_atom": 4.9, "centre_eV": -3.07, "lower_mark_eV": -4.8, "upper_mark_eV": -1.0}}, "shares_within_0.3_eV_of_the_valence_band_top_percent": {"S 3p": 51, "Mn 3d": 26, "Pu 5f": 19, "Pu 6d": 1, "the rest": 3}, "shares_within_0.3_eV_of_the_conduction_band_bottom_percent": {"Pu 5f": 77, "S 3p": 15, "Mn 3d": 5, "the rest": 2}, "shares_of_the_highest_filled_state_percent": {"S 3p": 63, "Mn 3d": 29, "Pu 5f": 7, "the rest": 2}, "shares_of_the_lowest_empty_state_percent": {"Pu 5f": 90, "S 3p": 5, "Mn 3d": 3, "the rest": 2}}, "structure": {"cell": {"a": 6.41, "b": 11.106, "c": 6.491, "beta": 109.29}, "sites": [["Li", "4g", 0, 0.1671, 0], ["Mn", "2c", 0, 0, 0.5], ["Mn", "4h", 0, 0.3342, 0.5], ["Pu", "2b", 0, 0.5, 0], ["S", "4i", 0.2514, 0, 0.2625], ["S", "8j", 0.2458, 0.1679, 0.7347]], "relaxed_in": "r²SCAN", "starting_structure": "a calculated one from the Alexandria database"}, "ground_state": {"method": "r²SCAN", "program": "our DFT code", "energy_above_hull_meV_per_atom": 3, "magnetic_order": "antiferromagnetic"}, "notes_on_the_results": {"notes": ["Part of Pu 6d lies far down, among the s bands, which pull its lower mark down to −12.9 eV, and can pull its centre too, which comes out at −5.78 eV, so neither is given as a value.", "The remaining notes are on the crystal's structure and ground state.", "The ground state's moments on plutonium are the spins alone, without the orbital moments that spin–orbit coupling brings. The real moments on plutonium, and their order, may be quite different, or they may vanish."]}, "run_times": {"this_property": ["Our DFT code, r²SCAN single point with density of states (24 atoms, 60 k-points, 432-point k-mesh for the density of states, spin-polarised): 77 s on 16 vCPUs (AMD EPYC)."]}}